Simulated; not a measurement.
{"formula": "Hg3MnTe4", "space_group": "P-43m", "property": "altermagnetism and spin splitting", "method": {"name": "r²SCAN+rVV10", "program": "dft", "known_error": "Its classing of a given order agreed with a second analysis for all 137 antiferromagnets in our tests, so it is as sure as the calculated order and structure."}, "notes": ["These values belong to the calculated collinear order, which may well not be the real one, and another order would have others.", "The values leave out spin–orbit coupling.", "The remaining notes are on the crystal's structure and ground state.", "The ground state's band edges weren't searched for again with spin–orbit coupling, so its gap with that may be too wide. The ground state's two gaps alone don't show whether spin–orbit coupling has inverted the bands.", "Without a U, the gap in r²SCAN+rVV10 of a compound with moments on an open d shell can be several times too narrow.", "With spin–orbit coupling a gap in r²SCAN+rVV10 is usually too narrow, unless the bands are inverted, so it needn't be nearer the real one than the gap without.", "r²SCAN+rVV10 can choose the wrong magnetic order, or give one to a crystal that really has none."], "structure": {"cell": {"a": 6.463}, "sites": [["Hg", "3c", 0, 0.5, 0.5], ["Mn", "1a", 0, 0, 0], ["Te", "4e", 0.2432, 0.2432, 0.2432]], "relaxed_in": "r²SCAN+rVV10", "starting_structure": "a calculated one, made by putting other elements into a structure from the Materials Project or the Crystallography Open Database and relaxing it with the learned potential PET-OMat"}, "values": {"is_altermagnet": false, "largest_spin_moment_within_a_sphere_μB": 4.35}, "ground_state": {"method": "r²SCAN+rVV10", "program": "dft", "energy_above_hull_meV_per_atom": 13, "magnetic_order": "antiferromagnetic"}, "notes_on_the_results": {"notes": ["In the calculated order, spins are opposed in 1/3 of the Mn–Mn pairs at 6.46 Å and in 2/3 at 9.14 Å. The real crystal's pattern can be another.", "It isn't an altermagnet, since a translation takes one spin's atoms to the other's, which makes the two spins' bands the same at every k-point. None of the orders that were searched is one."]}}